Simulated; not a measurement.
{"formula": "Sc5Mg4Ti", "space_group": "P4/mmm", "property": "plasma frequency and Fermi velocity", "method": {"name": "r²SCAN", "program": "The DFT code and BoltzTraP2 26.3.1", "known_error": "In our tests on 28 metals, its plasma frequencies missed the measured ones by 13% in the median and were mostly too high, most of all in the magnets Fe and FeSn, at 1.7 and 2.6 times the measured."}, "notes": ["BoltzTraP2 interpolated the bands from 240 irreducible k-points. The sums over the Fermi surface are at 300 K, without spin–orbit coupling. The plasma frequency is Drude's, unscreened. All electrons are taken to have one mean free path λ, which isn't calculated. Correlations that make electrons heavier are left out."], "values": {"plasma_frequency_eV": 3.03, "rms_fermi_velocity_1e5_m_per_s": 3.26, "resistivity_times_mean_free_path_1e-16_ohm_m2": 19.1, "lowest_plasma_frequency_eV": 1.24, "highest_plasma_frequency_eV": 3.61, "resistivity_times_mean_free_path_along_best_axis_1e-16_ohm_m2": 13.6, "resistivity_times_mean_free_path_along_worst_axis_1e-16_ohm_m2": 96.5}, "structure": {"cell": {"a": 3.223, "c": 22.011}, "sites": [["Sc", "1a", 0, 0, 0], ["Sc", "2g", 0, 0, 0.204], ["Sc", "2g", 0, 0, 0.4102], ["Mg", "2h", 0.5, 0.5, 0.102], ["Mg", "2h", 0.5, 0.5, 0.3053], ["Ti", "1d", 0.5, 0.5, 0.5]], "relaxed_in": "r²SCAN", "starting_structure": "a calculated one from the Alexandria database"}, "ground_state": {"method": "r²SCAN", "program": "dft", "energy_above_hull_meV_per_atom": 38, "magnetic_order": "none"}, "notes_on_the_results": {"notes": ["The plasma frequency is 3.61 eV in the ab plane and 1.24 along c, with a root mean square of 3.03. On their own k-mesh, these sums have 0.76 states per eV and atom at the Fermi level.", "The resistivity times λ is 13.6 × 10⁻¹⁶ Ω m² in the ab plane and 96.5 along c, with a harmonic mean of 19.1."]}, "run_times": {"this_property": ["r²SCAN single point with band energies (10 atoms, 196 k-points, bands at 56 k-points): 18 s on 4 vCPUs (AMD EPYC).", "r²SCAN single point with band energies, 4 runs (10 atoms, 196 k-points): from 11 s (bands at 240 k-points) to 20 s (bands at 320 k-points) on 16 vCPUs (AMD EPYC), summing to 63 s.", "BoltzTraP2, band interpolation and Boltzmann transport, 3 runs (10 atoms, 9 bands): from 6 s (56 irreducible k-points) to 7 s (240 irreducible k-points) on 4 vCPUs (AMD EPYC), summing to 19 s.", "Together these used 19 vCPU-minutes."]}}